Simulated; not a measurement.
{"material": "amorphous Ta₅₁Si₂₆Ti₂₃ oxide", "family": "optical oxide films and glasses", "design": {"base": "Ta", "second": "Si", "second_percent": 26, "third": "Ti", "third_percent": 23, "fourth": null, "fourth_percent": 0}, "nominal_atomic_percent": {"O": 69.28, "Si": 7.99, "Ta": 15.67, "Ti": 7.07}, "method": "The learned potential PET-MAD-S 1.6 cooled 6 melts of about 102 atoms (starting temperature 4000 to 4500 K) at 88 to 99 K/ps, with its pressure corrected to DFT's, to 45% of their starting temperature, and then to 300 K in a few ps. r²SCAN+rVV10 then relaxed each glass's atoms and volume at 0 K. Springs kept the hot anions from pairing. So fast a quench leaves more disorder than a real glass has, and the composition may really crystallise or unmix. VASP then calculated the cells in r²SCAN+rVV10 at one k-point, without spin. A cell counts as relaxed if no force is over 0.15 eV/Å. A learned potential proposes how the ions follow a strain or a field, and directions in which it slides are pinned. That can leave one cell's modulus a fifth too high. The moduli are Voigt's averages, an upper bound. Neighbours are counted within 1.32 times the cation's usual distance to its three nearest anions, and their means are over the cations. The mean bond length averages each kind of bond's median. The formation energy is from the elements' crystals and molecules, whose runs had their own cutoff and k-meshes, with no correction. The electrons' responses are plain r²SCAN's. The spectrum is of independent electrons on a finer mesh, with the empty bands raised by HSE06's shift. Tauc's line is fitted where α is 30,000 to 200,000 per cm, and no gap is given where it ends well below the cells' lowest transitions. The index is at 633 nm, from ε∞ in a finite field, with that spectrum's dispersion.", "check_against_measurements": {"summary": "Against measurements on dense films and bulk glasses of oxides and oxynitrides, this method's mean error, and its root-mean-square error in a change, were: density 1% low and 5% (45 cases); Young's modulus 18% low and 21% (29 cases); index 1% high and 3% (34 cases); dielectric constant κ 3% low and 37% (76 cases); Tauc gap 13% low and 23% (31 cases, and 1 with no value). Over amorphous materials of all sorts, they were 1% high and 2% for 50 bond lengths, and 1% high and 13% for 53 coordination numbers. No formation energy or thermal conductivity was compared.", "properties": {"density": {"bar": "met", "least_change_taken_as_resolved": "12%"}, "Young's modulus": {"bar": "missed, with an error in a change of 21% (23% among films), against a bar of 11% and 64% for predicting no change", "least_change_taken_as_resolved": "26%"}, "refractive index": {"bar": "missed, with an error in a change of 4.1% among films, against a bar of 3.5% and 19% for predicting no change", "least_change_taken_as_resolved": "7%"}, "dielectric constant κ": {"bar": "missed, with an error in a change of 37% (45% among films), against a bar of 15% and 90% for predicting no change", "least_change_taken_as_resolved": "57%"}, "Tauc gap": {"bar": "missed, with an error in a change of 23%, against a bar of 9% and 39% for predicting no change", "least_change_taken_as_resolved": "26%"}, "mean bond length": {"bar": "missed, with an error in a change of 2.7% among films, against a bar of 2% and 22% for predicting no change", "least_change_taken_as_resolved": "4%"}, "mean coordination number": {"bar": "missed, with an error in a change of 13% (15% among films), against a bar of 10% and 69% for predicting no change", "least_change_taken_as_resolved": "17%"}}}, "density_g_per_cm3": {"mean": 5.531, "standard_error": 0.054, "cells": 6}, "youngs_modulus_gpa": {"mean": 84.659, "standard_error": 5.352, "cells": 6}, "refractive_index": {"mean": 1.996, "standard_error": 0.011, "cells": 4}, "static_dielectric_constant": {"mean": 14.669, "standard_error": 0.558, "cells": 4}, "tauc_gap_ev": {"mean": 4.419, "standard_error": 0.061, "cells": 4}, "mean_coordination": {"mean": 5.064, "standard_error": 0.028, "cells": 6}, "mean_bond_length_angstrom": {"mean": 1.865, "standard_error": 0.003, "cells": 6}, "formation_energy_ev_per_atom": {"mean": -3.051, "standard_error": 0.004, "cells": 6}, "reuss_lower_bound_on_youngs_modulus_gpa": 71.437, "neighbours": {"O": {"Si": {"number": 0.455, "median_distance_angstrom": 1.621}, "Ta": {"number": 1.27, "median_distance_angstrom": 1.944}, "Ti": {"number": 0.519, "median_distance_angstrom": 1.887}}, "Si": {"O": {"number": 4.0, "median_distance_angstrom": 1.621}}, "Ta": {"O": {"number": 5.583, "median_distance_angstrom": 1.944}}, "Ti": {"O": {"number": 5.093, "median_distance_angstrom": 1.887}}}, "spectrum": {"note": "Near and below the gap it includes the defect states that so fast a quench leaves.", "photon_energy_ev": [3.4, 3.9, 4.4, 4.9, 5.4, 5.9, 6.4, 6.9, 7.4], "epsilon_2": [0.0, 0.0, 0.029, 0.504, 1.808, 3.167, 4.109, 4.48, 4.312]}, "notes_on_the_results": {"remarks": ["HSE06's highest filled and lowest empty levels at Γ, which may be a defect's, lie 4.76, 4.34, 4.32, 4.20 eV apart in the cells. It puts the six levels on each side of the gap 1.19 eV further apart, on average, than r²SCAN does.", "Tauc's line is fitted to the cells' mean r²SCAN spectrum of independent electrons, raised by that much, where α is 30,000 to 200,000 cm⁻¹. α first reaches 10,000 cm⁻¹ at 4.65 eV and 100,000 cm⁻¹ at 5.10 eV.", "The cells' own indices are 1.966, 2.021, 1.997, 1.997, and those cells' mean density is 5.547 g/cm³."]}, "run_times": ["melt and quench on the learned potential PET-MAD-S 1.6 (with VASP's single points, to correct its pressure), 6 runs (101 to 104 atoms): 7,341 to 7,981 s each on 4 vCPUs (AMD EPYC).", "r²SCAN+rVV10 relaxation in VASP, 6 runs (101 to 104 atoms): 567 to 2,599 s each on 16 vCPUs (AMD EPYC).", "r²SCAN response to a field in VASP, 4 runs (101 atoms): 1,451 to 2,276 s each on 16 vCPUs (AMD EPYC, Intel Xeon).", "r²SCAN+rVV10 force constants in VASP, 4 runs (101 atoms): 506 to 983 s each on 16 vCPUs (AMD EPYC, Intel Xeon).", "r²SCAN+rVV10 elastic constants in VASP, 6 runs (101 to 104 atoms): 1,017 to 1,828 s each on 16 vCPUs (AMD EPYC).", "HSE06 levels in VASP, 4 runs (101 atoms): 186 to 368 s each on 16 vCPUs (AMD EPYC, Intel Xeon).", "r²SCAN optical spectrum in VASP, 4 runs (101 atoms): 555 to 1,052 s each on 16 vCPUs (AMD EPYC).", "r²SCAN response to a field in VASP (again, by damped steps, as the Born charges had missed their sum rule) (101 atoms): 2,958 s on 16 vCPUs (AMD EPYC)."]}